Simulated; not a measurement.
{"formula": "Ca2Ag3GaGe4", "space_group": "P-4m2", "property": "electric field gradients and quadrupole couplings", "method": {"name": "r²SCAN", "program": "dft", "known_error": "In our tests on 74 crystals, 83 quadrupole couplings of various elements lay typically 10% from the measured ones, and within 25% four times in five, though small ones can be far off."}, "notes": ["The gradients are for atoms at rest. Vzz is the tensor's principal value of largest size. A coupling is the size of eQVzz/h, for the isotope's tabulated quadrupole moment Q (Stone, IAEA, INDC(NDS)-0833, 2021). A site's number counts its element's sites in the structure's order."], "values": {"sites": {"Ca": {"Vzz_1e21_V_per_m2": 1.24, "asymmetry": 0.37, "isotope": "43Ca", "quadrupole_coupling_size_MHz": 1.23, "highest_NQR_line_MHz": 0.259}, "Ag1": {"Vzz_1e21_V_per_m2": -4.74, "asymmetry": 0.0}, "Ag2": {"Vzz_1e21_V_per_m2": -6.69, "asymmetry": 0.22}, "Ga": {"Vzz_1e21_V_per_m2": -3.17, "asymmetry": 0.0, "Vzz_axis": "along c", "isotope": "69Ga", "quadrupole_coupling_size_MHz": 13.1, "highest_NQR_line_MHz": 6.56}, "Ge1": {"Vzz_1e21_V_per_m2": -9.8, "asymmetry": 0.0, "isotope": "73Ge", "quadrupole_coupling_size_MHz": 46.4, "highest_NQR_line_MHz": 7.74}, "Ge2": {"Vzz_1e21_V_per_m2": -10.3, "asymmetry": 0.0, "isotope": "73Ge", "quadrupole_coupling_size_MHz": 48.8, "highest_NQR_line_MHz": 8.14}, "Ge3": {"Vzz_1e21_V_per_m2": 4.83, "asymmetry": 0.36, "isotope": "73Ge", "quadrupole_coupling_size_MHz": 22.9, "highest_NQR_line_MHz": 3.78}}}, "structure": {"cell": {"a": 4.206, "c": 11.532}, "sites": [["Ca", "2g", 0, 0.5, 0.2474], ["Ag", "1a", 0, 0, 0], ["Ag", "2g", 0, 0.5, 0.6438], ["Ga", "1b", 0.5, 0.5, 0], ["Ge", "1c", 0.5, 0.5, 0.5], ["Ge", "1d", 0, 0, 0.5], ["Ge", "2g", 0, 0.5, 0.862]], "relaxed_in": "r²SCAN", "starting_structure": "a guess, made by putting other elements into a known structure and scaling its cell"}, "ground_state": {"method": "r²SCAN", "program": "dft", "energy_above_hull_meV_per_atom": 82, "magnetic_order": "none"}, "notes_on_the_results": {"notes": ["By Löwdin's projections, Ga's p orbital along the axis of Vzz holds 0.76 electrons, and the two across it 0.72 each on average. These counts move charge from anions to cations, so they compare only between sites with like neighbours, and to about 0.03 electron. In our tests an imbalance of under 0.2 electron followed the gradient poorly.", "At Ca, Ag1, Ag2, Ge1, Ge2 and Ge3, a coarser mesh of k-points may change the gradient by up to a quarter, or by 0.04 × 10²¹ V/m² where it is small."]}, "run_times": {"this_property": ["r²SCAN single point with electric field gradients, 2 runs (10 atoms): 16 s (968 k-points) and 28 s (1,960 k-points) on 16 vCPUs (AMD EPYC).", "r²SCAN single point (10 atoms, 432 k-points): 42 s on 4 vCPUs (AMD EPYC).", "Together these used 15 vCPU-minutes."]}}